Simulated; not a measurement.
{"formula": "KSb(PO4)2", "space_group": "R-3", "property": "effective masses", "method": {"name": "r²SCAN without spin–orbit coupling or phonons, as the bare bands' conductivity masses, averaged over each edge's carriers at 300 K", "program": "The DFT code and BoltzTraP2 26.3.1", "known_error": "We have no test on bands as narrow as its holes', whose masses depend strongly on the functional, and whose real carriers often hop as small polarons, while in our tests the electrons' masses of 12 semiconductors were 8% off HSE06's."}, "notes": ["A carrier's mass is the harmonic mean over directions.", "The distance to the next band is the least at one k-point, among the states within 0.1 eV of the edge.", "Coordinates of k are in the reciprocal axes of the conventional cell.", "The remaining notes are on the crystal's structure and ground state.", "The gap in r²SCAN is typically 20 to 30% too narrow, by our tests."], "values": {"electron_mass_mₑ": 1.1, "electron_masses_by_direction_mₑ": {"in the ab plane": 0.91, "along c": 1.5}, "electron_density_of_states_mass_mₑ": 1.0, "effective_density_of_conduction_states_at_300_K_per_cm3": 2.5e+19, "conduction_bottom_at": "Γ", "distance_to_the_next_conduction_band_eV": 3.34, "hole_mass_mₑ": 3.6, "hole_masses_by_direction_mₑ": {"in the ab plane": 5.4, "along c": 2.2}, "hole_density_of_states_mass_mₑ": 6.1, "effective_density_of_valence_states_at_300_K_per_cm3": 3.7e+20, "valence_top_at": "zone-boundary point k = (0, 0, 1.5)", "distance_to_the_next_valence_band_eV": 0.0}, "structure": {"cell": {"a": 4.784, "c": 25.423}, "sites": [["K", "3a", 0, 0, 0], ["Sb", "3b", 0, 0, 0.5], ["P", "6c", 0, 0, 0.2355], ["O", "6c", 0, 0, 0.2936], ["O", "18f", 0.017, 0.3787, 0.8792]], "relaxed_in": "r²SCAN", "starting_structure": "a calculated one from the Materials Project"}, "ground_state": {"method": "r²SCAN", "program": "dft", "energy_above_hull_meV_per_atom": 0, "magnetic_order": "none"}, "notes_on_the_results": {"notes": ["Two bands meet at the valence top."]}, "run_times": {"this_property": ["r²SCAN single point with band energies (12 atoms, 64 k-points, bands at 68 k-points): 10 s on 4 vCPUs (AMD EPYC).", "r²SCAN single point with band energies, 4 runs (12 atoms, 64 k-points): from 6 s (bands at 113 k-points) to 11 s (bands at 320 k-points) on 16 vCPUs (AMD EPYC), summing to 36 s.", "BoltzTraP2, band interpolation and Boltzmann transport (12 atoms, 5 bands, 439 irreducible k-points): 5 s on 4 vCPUs (AMD EPYC).", "Together these used 11 vCPU-minutes."]}}